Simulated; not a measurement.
{"formula": "Hf2Pd3Hg", "space_group": "P4mm", "property": "orbital make-up of the electronic states", "method": {"name": "r²SCAN, with Löwdin's projections of the states", "program": "our DFT code", "known_error": "In our tests on 61 crystals, our DFT code and VASP agreed within 0.05 eV on a centre and 1 point on a share nine times in ten, but another choice of orbitals often changes a share by 10 to 60% of itself, and typically moves a centre by 0.1 eV, or by 0.3 for an early metal's d and 0.7 for a metal's p."}, "notes": ["Our DFT code projects the states on free atoms' orbitals, made orthogonal by Löwdin's method, and our own script averages over energy, so counts and shares are approximate.", "A shell's centre is the mean energy of the middle 80% of its filled states, over all its element's atoms, and its marks are the means around their 10% and 90% points. Its count includes its share of the bonds, so a formally empty shell has one too.", "Energies are from the Fermi level, and states are counted down to −12 eV, or −17 for Hf 5d and Hg 5d. A shell may have gaps between its marks, so its centre is a mean and needn't be a level. Weight in a distant band can pull a mark far out, and the centre too.", "Densities of states are of both spins, and are converged to about 5%, except beside narrow peaks and in dips. Those at the Fermi level are averaged over about 0.1 eV, so beside a steep edge they take in its tail.", "The rest of the states lies in shells that aren't named, such as most elements' outer s, or in no orbital, as between the atoms. Most metals' empty p shells aren't projected on, so their neighbours' counts and shares take in part of that weight.", "These states are calculated without spin–orbit coupling, which would split Hf 5d and Hg 5d."], "values": {"filled_shells": {"Hf 5d": {"electrons_per_atom": 3.0, "centre_eV": -2.76, "lower_mark_eV": -5.8, "upper_mark_eV": -0.5}, "Pd 4d": {"electrons_per_atom": 9.2, "centre_eV": -3.5, "lower_mark_eV": -4.9, "upper_mark_eV": -2.1}, "Hg 5d": {"electrons_per_atom": 9.8, "centre_eV": -8.3, "lower_mark_eV": -8.6, "upper_mark_eV": -7.2}}, "states_at_the_fermi_level_per_eV_per_atom": 0.37, "mean_states_per_eV_per_atom_in_ranges_from_the_fermi_level": {"−1.5 to 0 eV": 0.44, "−0.3 to 0 eV": 0.39, "0 to 0.3 eV": 0.36, "0 to 1.5 eV": 0.44}, "shares_at_the_fermi_level_percent": {"Hf 5d": 52, "Pd 4d": 14, "Hg 5d": 1, "the rest": 34}, "states_at_the_fermi_level_per_eV_per_atom_of_its_element": {"Hf 5d": 0.57, "Pd 4d": 0.1, "Hg 5d": 0.018}}, "structure": {"cell": {"a": 3.475, "c": 8.768}, "sites": [["Hf", "1a", 0, 0, 0], ["Hf", "1b", 0.5, 0.5, 0.4686], ["Pd", "1a", 0, 0, 0.3169], ["Pd", "1a", 0, 0, 0.6399], ["Pd", "1b", 0.5, 0.5, 0.1408], ["Hg", "1b", 0.5, 0.5, 0.808]], "relaxed_in": "r²SCAN", "starting_structure": "a calculated one from the Open Quantum Materials Database"}, "ground_state": {"method": "r²SCAN", "program": "our DFT code", "energy_above_hull_meV_per_atom": 0, "magnetic_order": "none"}, "notes_on_the_results": {"notes": ["Within 1.5 eV of the Fermi level the density of states, per eV and atom and averaged over about 0.1 eV, is highest (0.94) at the upper end of that range. Within 1.5 eV of the Fermi level it is lowest (0.19) at +0.75 eV."]}, "run_times": {"this_property": ["Our DFT code, r²SCAN single point with density of states (6 atoms, 400 k-points, 2,888-point k-mesh for the density of states): 2.4 min on 4 vCPUs (Intel Xeon)."]}}